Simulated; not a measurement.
{"formula": "C16H12BrFO2S", "space_group": "P-1", "property": "electric field gradients and quadrupole couplings", "method": {"name": "r²SCAN+rVV10", "program": "dft", "known_error": "In our tests on 74 crystals, 83 quadrupole couplings of various elements lay typically 10% from the measured ones, and within 25% four times in five, though small ones can be far off."}, "notes": ["The gradients are for atoms at rest. Vzz is the tensor's principal value of largest size. A coupling is the size of eQVzz/h, for the isotope's tabulated quadrupole moment Q (Stone, IAEA, INDC(NDS)-0833, 2021). A site's number counts its element's sites in the structure's order.", "Our tests had no ²H. Where water or a CH₃, NH₃ or NH₄ group turns, a measured coupling is an average, and can be far smaller.", "The remaining notes are on the crystal's structure and ground state.", "In a crystal of molecules, the gap in r²SCAN+rVV10 was typically 35 to 45% narrower than by G₀W₀ in our tests."], "caution": "Some of these results are doubtful; see the notes after them.", "structure": {"cell": {"a": 7.575, "b": 8.522, "c": 12.055, "alpha": 96.14, "beta": 92.94, "gamma": 113.48}, "sites": [["C", "2i", 0.0095, 0.3113, 0.4159], ["C", "2i", 0.0238, 0.1771, 0.577], ["C", "2i", 0.104, 0.463, 0.8777], ["C", "2i", 0.1153, 0.2602, 0.4901], ["C", "2i", 0.1672, 0.8587, 0.4077], ["C", "2i", 0.1831, 0.7226, 0.57], ["C", "2i", 0.189, 0.649, 0.8693], ["C", "2i", 0.2002, 0.0701, 0.1095], ["C", "2i", 0.2673, 0.9234, 0.9324], ["C", "2i", 0.2719, 0.8059, 0.4824], ["C", "2i", 0.2804, 0.7402, 0.7875], ["C", "2i", 0.2846, 0.072, 0.9998], ["C", "2i", 0.3347, 0.9199, 0.8267], ["C", "2i", 0.3838, 0.2252, 0.9558], ["C", "2i", 0.4311, 0.0732, 0.7836], ["C", "2i", 0.4538, 0.2231, 0.851], ["H", "2i", 0.0539, 0.588, 0.1281], ["H", "2i", 0.0775, 0.377, 0.3472], ["H", "2i", 0.1276, 0.1582, 0.1163], ["H", "2i", 0.1456, 0.393, 0.8103], ["H", "2i", 0.1536, 0.4393, 0.9583], ["H", "2i", 0.0947, 0.9412, 0.1181], ["H", "2i", 0.2325, 0.9296, 0.3405], ["H", "2i", 0.2643, 0.2823, 0.4798], ["H", "2i", 0.3117, 0.113, 0.1806], ["H", "2i", 0.4223, 0.8303, 0.4743], ["H", "2i", 0.4043, 0.3467, 0.0043], ["H", "2i", 0.4802, 0.0745, 0.701], ["O", "2i", 0.1772, 0.7579, 0.9576], ["O", "2i", 0.4744, 0.2634, 0.3598], ["S", "2i", 0.3177, 0.6446, 0.6598], ["Br", "2i", 0.4226, 0.5631, 0.2062], ["F", "2i", 0.1264, 0.1288, 0.6503]], "relaxed_in": "r²SCAN+rVV10", "starting_structure": "a measured one from the Crystallography Open Database"}, "values": {"sites": {"C1": {"Vzz_1e21_V_per_m2": 2.73, "asymmetry": 0.1}, "C2": {"Vzz_1e21_V_per_m2": -4.45, "asymmetry": 0.75}, "C3": {"Vzz_1e21_V_per_m2": 1.13, "asymmetry": 0.36}, "C4": {"Vzz_1e21_V_per_m2": 2.61, "asymmetry": 0.23}, "C5": {"Vzz_1e21_V_per_m2": 2.31, "asymmetry": 0.09}, "C6": {"Vzz_1e21_V_per_m2": -2.08, "asymmetry": 0.47}, "C7": {"Vzz_1e21_V_per_m2": -3.78, "asymmetry": 0.3}, "C8": {"Vzz_1e21_V_per_m2": 1.12, "asymmetry": 0.31}, "C9": {"Vzz_1e21_V_per_m2": -3.34, "asymmetry": 0.92}, "C10": {"Vzz_1e21_V_per_m2": 2.85, "asymmetry": 0.17}, "C11": {"Vzz_1e21_V_per_m2": 0.96, "asymmetry": 0.91}, "C12": {"Vzz_1e21_V_per_m2": 2.46, "asymmetry": 0.15}, "C13": {"Vzz_1e21_V_per_m2": 1.96, "asymmetry": 0.54}, "C14": {"Vzz_1e21_V_per_m2": 1.84, "asymmetry": 0.26}, "C15": {"Vzz_1e21_V_per_m2": 1.88, "asymmetry": 0.2}, "C16": {"Vzz_1e21_V_per_m2": -3.31, "asymmetry": 0.89}, "H1": {"Vzz_1e21_V_per_m2": 2.74, "asymmetry": 0.03, "isotope": "2H", "quadrupole_coupling_size_MHz": 0.189, "highest_NQR_line_MHz": 0.143}, "H2": {"Vzz_1e21_V_per_m2": 2.86, "asymmetry": 0.07, "isotope": "2H", "quadrupole_coupling_size_MHz": 0.198, "highest_NQR_line_MHz": 0.152}, "H3": {"Vzz_1e21_V_per_m2": 2.81, "asymmetry": 0.03, "isotope": "2H", "quadrupole_coupling_size_MHz": 0.195, "highest_NQR_line_MHz": 0.148}, "H4": {"Vzz_1e21_V_per_m2": 2.77, "asymmetry": 0.04, "isotope": "2H", "quadrupole_coupling_size_MHz": 0.192, "highest_NQR_line_MHz": 0.146}, "H5": {"Vzz_1e21_V_per_m2": 2.78, "asymmetry": 0.03, "isotope": "2H", "quadrupole_coupling_size_MHz": 0.192, "highest_NQR_line_MHz": 0.146}, "H6": {"Vzz_1e21_V_per_m2": 2.81, "asymmetry": 0.04, "isotope": "2H", "quadrupole_coupling_size_MHz": 0.194, "highest_NQR_line_MHz": 0.148}, "H7": {"Vzz_1e21_V_per_m2": 2.86, "asymmetry": 0.08, "isotope": "2H", "quadrupole_coupling_size_MHz": 0.198, "highest_NQR_line_MHz": 0.153}, "H8": {"Vzz_1e21_V_per_m2": 2.75, "asymmetry": 0.06, "isotope": "2H", "quadrupole_coupling_size_MHz": 0.19, "highest_NQR_line_MHz": 0.146}, "H9": {"Vzz_1e21_V_per_m2": 2.7, "asymmetry": 0.03, "isotope": "2H", "quadrupole_coupling_size_MHz": 0.187, "highest_NQR_line_MHz": 0.141}, "H10": {"Vzz_1e21_V_per_m2": 2.84, "asymmetry": 0.06, "isotope": "2H", "quadrupole_coupling_size_MHz": 0.196, "highest_NQR_line_MHz": 0.15}, "H11": {"Vzz_1e21_V_per_m2": 2.87, "asymmetry": 0.08, "isotope": "2H", "quadrupole_coupling_size_MHz": 0.199, "highest_NQR_line_MHz": 0.153}, "H12": {"Vzz_1e21_V_per_m2": 2.96, "asymmetry": 0.07, "isotope": "2H", "quadrupole_coupling_size_MHz": 0.204, "highest_NQR_line_MHz": 0.157}, "O1": {"Vzz_1e21_V_per_m2": 14.4, "asymmetry": 0.3, "isotope": "17O", "quadrupole_coupling_size_MHz": 8.89, "highest_NQR_line_MHz": 2.62}, "O2": {"Vzz_1e21_V_per_m2": 16.4, "asymmetry": 0.28, "isotope": "17O", "quadrupole_coupling_size_MHz": 10.1, "highest_NQR_line_MHz": 2.99}, "S": {"Vzz_1e21_V_per_m2": -19.7, "asymmetry": 0.16, "isotope": "33S", "quadrupole_coupling_size_MHz": 33.0, "highest_NQR_line_MHz": 16.6}, "Br": {"Vzz_1e21_V_per_m2": 72.6, "asymmetry": 0.08, "Vzz_axis": "towards a neighbouring C", "isotope": "79Br", "quadrupole_coupling_size_MHz": 542, "highest_NQR_line_MHz": 271}, "F": {"Vzz_1e21_V_per_m2": 27.2, "asymmetry": 0.19}}}, "ground_state": {"method": "r²SCAN+rVV10", "program": "dft", "energy_above_hull_meV_per_atom": 252, "magnetic_order": "none"}, "notes_on_the_results": {"notes": ["By Löwdin's projections, Br's p orbital along the axis of Vzz holds 1.21 electrons, and the two across it 1.94 each on average. These counts move charge from anions to cations, so they compare only between sites with like neighbours, and to about 0.03 electron. In our tests such counts followed large changes of a gradient, but not always those of about 10%.", "Where the asymmetry is near 1, Vzz's sign and axis say little."]}, "run_times": {"this_property": ["r²SCAN+rVV10 single point with electric field gradients (66 atoms, 75 k-points): 60 s on 16 vCPUs (Intel Xeon).", "r²SCAN+rVV10 single point (66 atoms, 75 k-points): 91 s on 16 vCPUs (Intel Xeon).", "Together these used 40 vCPU-minutes."]}}